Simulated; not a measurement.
{"formula": "CaRuAs2", "space_group": "P4/nmm", "property": "electric field gradients and quadrupole couplings", "method": {"name": "r²SCAN", "program": "dft", "known_error": "In our tests on 74 crystals, 83 quadrupole couplings of various elements lay typically 10% from the measured ones, and within 25% four times in five, though small ones can be far off."}, "notes": ["The gradients are for atoms at rest. Vzz is the tensor's principal value of largest size. A coupling is the size of eQVzz/h, for the isotope's tabulated quadrupole moment Q (Stone, IAEA, INDC(NDS)-0833, 2021). A site's number counts its element's sites in the structure's order."], "caution": "Some of these results are doubtful; see the notes after them.", "values": {"sites": {"Ca": {"Vzz_1e21_V_per_m2": -1.9, "asymmetry": 0.0, "isotope": "43Ca", "quadrupole_coupling_size_MHz": 1.88, "highest_NQR_line_MHz": 0.403}, "Ru": {"Vzz_1e21_V_per_m2": 4.91, "asymmetry": 0.0, "isotope": "101Ru", "quadrupole_coupling_size_MHz": 54.6, "highest_NQR_line_MHz": 16.4}, "As1": {"Vzz_1e21_V_per_m2": -33.7, "asymmetry": 0.0, "Vzz_axis": "along c", "isotope": "75As", "quadrupole_coupling_size_MHz": 254, "highest_NQR_line_MHz": 127}, "As2": {"Vzz_1e21_V_per_m2": -4.96, "asymmetry": 0.0, "Vzz_axis": "along c", "isotope": "75As", "quadrupole_coupling_size_MHz": 37.3, "highest_NQR_line_MHz": 18.6}}}, "structure": {"origin_choice": 2, "cell": {"a": 4.022, "c": 10.09}, "sites": [["Ca", "2c", 0.25, 0.25, 0.2713], ["Ru", "2a", 0.75, 0.25, 0], ["As", "2b", 0.75, 0.25, 0.5], ["As", "2c", 0.25, 0.25, 0.8656]], "relaxed_in": "r²SCAN", "starting_structure": "a calculated one from the Alexandria database"}, "ground_state": {"method": "r²SCAN", "program": "dft", "energy_above_hull_meV_per_atom": 76, "magnetic_order": "none"}, "notes_on_the_results": {"notes": ["By Löwdin's projections, As1's p orbital along the axis of Vzz holds 1.53 electrons, and the two across it 1.00 each on average; As2's p orbital along the axis of Vzz holds 1.25 electrons, and the two across it 1.18 each on average. These counts move charge from anions to cations, so they compare only between sites with like neighbours, and to about 0.03 electron. In our tests such counts followed large changes of a gradient, but not always those of about 10%.", "At Ca and Ru, a coarser mesh of k-points may change the gradient by up to a quarter, or by 0.04 × 10²¹ V/m² where it is small."]}, "run_times": {"this_property": ["r²SCAN single point with electric field gradients (8 atoms, 2,400 k-points): 12 s on 16 vCPUs (AMD EPYC).", "r²SCAN single point with electric field gradients (8 atoms, 1,152 k-points): 26 s on 4 vCPUs (AMD EPYC).", "r²SCAN single point (8 atoms, 576 k-points): 27 s on 4 vCPUs (AMD EPYC).", "Together these used 6.7 vCPU-minutes."]}}